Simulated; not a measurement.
{"formula": "In2SnI8", "space_group": "C2/m", "property": "Mössbauer parameters", "of": {"nucleus": "119Sn"}, "method": {"name": "r²SCAN+rVV10", "program": "dft", "known_error": "In our tests its isomer shifts missed 27 measured ones by 0.12 mm/s on average, and its splittings were typically a quarter off, and too large for tin(II)."}, "notes": ["The parameters are for atoms at rest. Velocities are for the γ ray of 23.87 keV. The splitting has the sign of eQVzz, for the excited level's tabulated quadrupole moment Q of −132 mb (Stone, IAEA, INDC(NDS)-0833, 2021).", "The isomer shift is against CaSnO₃ or SnO₂, from the density at the nucleus by a straight line that is fitted to the measured shifts of 27 sites. How well it ranks similar crystals hasn't been tested.", "Spin–orbit coupling is left out, which can move the gradients at and beside In, Sn and I. In our tests it moved some heavy elements' by next to nothing, and Bi's in Bi₂Se₃ by over half.", "The remaining notes are on the crystal's structure and ground state.", "The gap of a halide in r²SCAN+rVV10 is typically 25 to 35% too narrow, by our tests."], "caution": "The crystal's structure or ground state is in some doubt; see the notes after the results.", "values": {"sites": {"Sn": {"isomer_shift_mm_per_s": 4.06, "quadrupole_splitting_mm_per_s": -0.2, "Vzz_1e21_V_per_m2": 2.23, "asymmetry": 0.75, "Vzz_axis": "towards a neighbouring I"}}}, "structure": {"cell": {"a": 15.348, "b": 8.672, "c": 7.186, "beta": 92.52}, "sites": [["In", "4i", 0.1777, 0, 0.6152], ["Sn", "2a", 0, 0, 0], ["I", "4i", 0.1822, 0, 0.2332], ["I", "4i", 0.3433, 0, 0.7536], ["I", "8j", 0.0834, 0.2497, 0.7393]], "relaxed_in": "r²SCAN+rVV10", "starting_structure": "a calculated one, made by putting other elements into a structure from the Materials Project or the Crystallography Open Database and relaxing it with the learned potential PET-OMat"}, "ground_state": {"method": "r²SCAN+rVV10", "program": "dft", "energy_above_hull_meV_per_atom": 28, "magnetic_order": "none"}, "notes_on_the_results": {"notes": ["By Löwdin's projections, Sn's valence shell holds 1.97 s and 1.65 p electrons, of which the p orbital along the axis of Vzz holds 0.55 electrons, and the two across it 0.55 each on average. These counts move charge from anions to cations, so they compare only between sites with like neighbours, and to about 0.03 electron. In our tests an imbalance of under 0.2 electron followed the gradient poorly. In a few test crystals an s electron was worth about +3.6 mm/s of shift, and a p electron −0.4.", "The remaining notes are on the crystal's structure and ground state.", "Another structure of this formula, one from Alexandria in space group C2/c, lies 10 meV per atom below the crystal."]}, "run_times": {"this_property": ["r²SCAN+rVV10 single point with electric field gradients (11 atoms, 90 k-points): 11 s on 16 vCPUs (Intel Xeon).", "r²SCAN+rVV10 single point (11 atoms, 90 k-points): 28 s on 16 vCPUs (Intel Xeon).", "Together these used 10 vCPU-minutes."]}}